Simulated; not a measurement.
{"subject": "Diffusion of one Sn adatom on bare TaC(100)", "series": ["Adatoms on bare TaC(100), in which the adatom changes", "Sn adatoms on bare faces of compounds and semiconductors, in which the substrate changes"], "substrate": "The cell has Ta₃₆C₃₆ and one adatom, in 9.45 × 9.45 Å at 90°, and is 22.2 Å high. The slab was cut from the bulk crystal, with 4 atomic layers. The lowest 2 are held at the bulk's places. Its lattice constants are r²SCAN+rVV10's. The clean slab was relaxed in each semilocal method, also from one random shake, which found nothing lower by over 0.02 eV.", "method": {"r²SCAN+rVV10": "Plane-wave PAW in the DFT code, with a cutoff of 450 eV (the middle of a smooth one), 4 × 4 k-points shifted off Γ, Gaussian smearing of 0.15 eV extrapolated to zero, and a dipole correction. Sites and saddles were run without spin, unless a test of each found a lower magnetic state. Each site and saddle is converged to 0.03 eV/Å on DFT's own forces, and each saddle's DFT curvature along its path is negative or nearly zero, unless a doubt says otherwise. Forces had an SCF tolerance of 1e-6 eV an atom, which is looser than the default. Each energy had the default, and the program's search for lower electronic states.", "rev-vdW-DF2": "Converged in the same way in the same cell, with a cutoff of 420 eV. Its points began at r²SCAN+rVV10's, and it had no search of its own for other sites or paths.", "RPBE": "Converged in the same way in the same cell, with a cutoff of 420 eV. Its points began at r²SCAN+rVV10's, and it had no search of its own for other sites or paths.", "search": "The learned potential PET-MAD-S v1.6.0, corrected to this case's 11 r²SCAN+rVV10 points, proposed the structures. From 6 unlike places it found 1 site and traced 1 path between sites. Exchange with the surface's atoms isn't covered. Every energy here is DFT's, but which sites a saddle joins, and the stability of each point in other directions, rest on that corrected potential.", "left_out": "The energies have no zero-point or thermal part, and no spin–orbit coupling. The cell is neutral, and the surface has no defects but those named."}, "known_errors": ["Against 87 measured barriers on flat faces, mostly of metals, r²SCAN+rVV10's median error is 26% (0.08 eV), more often too high than too low, which misses our mark of 20%. Between cases that share an adatom or a substrate and differ by over 0.1 eV, it has the right order in 169 of 186 pairs, with a mean error of 47% of the mean difference. The measurements have errors too, and those of different laboratories sometimes differ severalfold. Only 9 of them aren't on metals (Ge(001), Si(001), TiO2(110), graphene), and there the median error is 31% (0.09 eV), or 26% in PBEsol.", "Against 26 measured adsorption energies of metal atoms, nearly all on metals, r²SCAN+rVV10's median error is 26% (0.53 eV; always guessing the measured median gives 15%), and it binds too strongly in 21. That misses our mark of 10%.", "A harder search from other starts, begun on another potential, was made for 19 random cases of this sort (4 slower ones, on the less symmetric faces above all, had not ended, and may do worse). It changed 1 of 18 barriers by over 0.03 eV (+0.12 eV), and 3 more had a value in only one of the searches. Rearranged structures are only met by chance, and it met one over 0.1 eV below the usual search's lowest in 4 of those cases. In one its lowest site was 0.1 eV (3%) lower.", "Thicker or wider slabs of this sort weren't tried with an adatom."], "meanings": "An adsorption energy is from the clean slab and the free atom, and is negative where the atom binds. A barrier for hopping is the highest saddle on the lowest route that was found from the adatom's lowest site to a copy of it, less that site's energy. A structure counts as rearranged, and not as a site, if an atom of the slab has left its place, or if the adatom lies over 2 Å below where it would touch the slab from above (by covalent radii).", "energies_eV": {"barrier for hopping, in the easiest direction": {"r²SCAN+rVV10": 0.589, "rev-vdW-DF2": 0.551, "RPBE": 0.517}, "adsorption energy": {"r²SCAN+rVV10": -3.617, "rev-vdW-DF2": -3.516, "RPBE": -2.804}}, "agreement_between_methods": ["The barrier for hopping spans 0.072 eV among these 3 methods, or 13% of their mean size.", "The adsorption energy spans 0.813 eV among these 3 methods, or 25% of their mean size.", "They agree on the sign of each energy that more than one of them gives."], "rates_per_second": {"about": "At 25, 100, 250 and 400 °C, for crossing one copy of that saddle from the site that its barrier counts from, by transition-state theory with no tunnelling or recrossing. Every method takes r²SCAN+rVV10's prefactors, which treat the adatom alone, on a held slab, as a quantum harmonic oscillator. The prefactors haven't been checked against measurements, and an error of 0.1 eV in a barrier changes a rate 49-fold at 25 °C and 5.6-fold at 400 °C.", "hopping, in the easiest direction": {"prefactor": "1.2e12, 1.2e12, 1.2e12, 1.2e12 (from vibrations of 1.9, 1.9 and 5.0 THz at the site, and 3.3 and 4.4 THz across the saddle)", "r²SCAN+rVV10": "1.3e2, 1.3e4, 2.5e6, 4.6e7", "rev-vdW-DF2": "5.8e2, 4.3e4, 5.8e6, 8.9e7", "RPBE": "2.2e3, 1.2e5, 1.2e7, 1.6e8", "fastest_over_slowest": "16, 9.4, 4.9, 3.5"}}, "routes_in_r²SCAN+rVV10": {"barrier for hopping, in the easiest direction": "Routes of this height span the whole plane. On the corrected potential one of them has 1 move, of 3.1 Å, and advances by (-3.1, 0.0) Å."}, "sites_and_saddles_in_r²SCAN+rVV10": {"lowest site": {"nearest_neighbours_A": "1 C at 2.21, 4 Ta at 3.16", "height_over_the_clean_slab's_outermost_atom_A": 2.09, "most_displaced_atom_of_the_slab": "C, by 0.12 Å", "adatom's_Bader_charge_e": 0.01, "adatom's_Hirshfeld_moment_muB": 0.0, "change_in_the_work_function_eV": 0.46, "atoms_around_the_adatom_A": "Sn 0.00 0.00 0.00; C 0.00 0.00 -2.21; Ta 1.60 1.60 -2.21; Ta 1.60 -1.60 -2.21; Ta -1.60 1.60 -2.21; Ta -1.60 -1.60 -2.21; C 3.17 0.00 -2.11; C 0.00 3.17 -2.11; C 0.00 -3.17 -2.11; C -3.17 0.00 -2.11"}, "saddle of the hop": {"energy_over_the_lowest_site_eV": 0.589, "nearest_neighbours_A": "1 C at 2.58, 1 C at 2.59, 2 Ta at 2.82", "height_over_the_clean_slab's_outermost_atom_A": 2.11, "most_displaced_atom_of_the_slab": "Ta, by 0.11 Å", "adatom's_Bader_charge_e": 0.19, "adatom's_Hirshfeld_moment_muB": 0.0, "change_in_the_work_function_eV": 0.19, "adatom's_rough_share_of_the_motion_along_the_path": 0.98, "atoms_around_the_adatom_A": "Sn 0.00 0.00 0.00; C 1.58 0.00 -2.04; C -1.58 0.00 -2.04; Ta 0.00 -1.68 -2.26; Ta 0.00 1.68 -2.26; C 1.58 -3.17 -2.12; C 1.58 3.17 -2.12; C -1.58 -3.17 -2.12; C -1.58 3.17 -2.12"}}, "clean_surface": {"work_function_eV": {"r²SCAN+rVV10": 3.59, "rev-vdW-DF2": 3.88, "RPBE": 3.41}, "top_layer's_d_band_centre_from_the_Fermi_level_eV": {"r²SCAN+rVV10": {"Ta": 0.7}}}, "free_atom": {"moment_muB": {"r²SCAN+rVV10": 2.0, "rev-vdW-DF2": 2.0, "RPBE": 2.0}, "has_fractional_occupations_in": ["rev-vdW-DF2"]}, "run_times": ["r²SCAN+rVV10 relaxation of a clean slab (72 atoms): 499 s on 16 vCPUs (AMD EPYC).", "search for sites and paths on the learned potential PET-MAD-S v1.6.0 (73 atoms): 67 s on 8 vCPUs (Intel Xeon).", "r²SCAN+rVV10 single points that steer the search in the DFT code, 2 runs (73 atoms): 11 to 16 s each on one H100.", "search for sites and paths on the learned potential PET-MAD-S v1.6.0, corrected to the DFT points so far, 3 runs (73 atoms): 66 to 152 s each on 8 vCPUs (AMD EPYC, Intel Xeon).", "r²SCAN+rVV10 points that settle a minimum, and its search for lower states, in the DFT code (73 atoms): 51 s on one H100.", "r²SCAN+rVV10 points that settle a saddle, and its search for lower states, in the DFT code (73 atoms): 59 s on one H100.", "r²SCAN+rVV10 single point of a clean slab, with the search for lower states, in the DFT code (72 atoms): 606 s on 16 vCPUs (Intel Xeon).", "r²SCAN+rVV10 states of a free atom in the DFT code (1 atoms): 148 s on 8 vCPUs (AMD EPYC).", "r²SCAN+rVV10 single points for the adatom's vibrations in the DFT code, 2 runs (73 atoms): 27 to 30 s each on one H100.", "rev-vdW-DF2 relaxation of a clean slab, 2 runs (72 atoms): 44 to 298 s each on 16 vCPUs (AMD EPYC).", "rev-vdW-DF2 single point of a clean slab, with the search for lower states, in the DFT code (72 atoms): 289 s on 16 vCPUs (AMD EPYC).", "rev-vdW-DF2 states of a free atom in the DFT code (1 atoms): 54 s on 8 vCPUs (AMD EPYC).", "rev-vdW-DF2 points that settle a minimum, and its search for lower states, in the DFT code (73 atoms): 42 s on one H100.", "rev-vdW-DF2 points that settle a saddle, and its search for lower states, in the DFT code (73 atoms): 53 s on one H100.", "RPBE relaxation of a clean slab, 2 runs (72 atoms): 25 to 300 s each on 16 vCPUs (AMD EPYC).", "RPBE single point of a clean slab, with the search for lower states, in the DFT code (72 atoms): 260 s on 16 vCPUs (AMD EPYC).", "RPBE states of a free atom in the DFT code (1 atoms): 39 s on 8 vCPUs (AMD EPYC).", "RPBE points that settle a minimum, and its search for lower states, in the DFT code (73 atoms): 33 s on one H100.", "RPBE points that settle a saddle, and its search for lower states, in the DFT code (73 atoms): 51 s on one H100."]}